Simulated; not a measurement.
{"formula": "La5Sn3O", "space_group": "I4/mcm", "property": "surface energy and work function", "of": {"face": "(1 0 1)", "terminations": ["La, with SnO at 0.39 Å beneath it as cut", "Sn, with 3 La at 1.07 Å beneath it as cut"]}, "method": {"name": "r²SCAN on a slab", "program": "dft", "known_error": "In our r²SCAN tests on four faces of Fe and Ni, work functions were 0.25 to 1.0 eV too low, and Fe's mean surface energy matched measurement; other magnets' are untested."}, "notes": ["The slab was started in the crystal's magnetic order, and no other was tried at the face.", "The surface stress is rough: in our test on one face of a metal, it went from 0.8 to 1.9 N/m with the mesh and the thickness.", "The cut breaks 16.2 La–Sn (3.34 to 3.65 Å), 10.8 La–La (3.75 to 3.97 Å) and 1.3 La–O (2.38 Å) bonds per nm², for the two new faces together.", "The slab's two sides differ, so its energy and stress are their means, and any pair of numbers is in the order of the terminations.", "The slab is bare and stoichiometric. A learned potential (PET-OMat) chose its cut and starting positions, from which r²SCAN relaxed it, with its middle held. A reconstruction may have been missed, and no other thickness was tried.", "The values leave out spin–orbit coupling."], "caution": "The crystal's structure or ground state is in some doubt; see the notes after the results.", "structure": {"cell": {"a": 8.719, "c": 14.607}, "sites": [["La", "4c", 0, 0, 0], ["La", "16l", 0.1521, 0.6521, 0.1498], ["Sn", "4a", 0, 0, 0.25], ["Sn", "8h", 0.3571, 0.8571, 0], ["O", "4b", 0, 0.5, 0.25]], "relaxed_in": "r²SCAN", "starting_structure": "a guess, made by putting other elements into another crystal's structure, and relaxing or resizing it with learned potentials", "slab": {"atoms": 36, "thickness_A": 15.0, "surface_cell": {"a": 8.72, "b": 9.56, "gamma": 117.1}}}, "values": {"mean_surface_energy_J_per_m2": 0.93, "work_function_eV": [2.68, 3.26], "mean_tensile_surface_stress_averaged_over_directions_N_per_m": 0.7, "outer_atoms_move_out_from_slab_middle_A": [{"La": -0.13}, {"Sn": -0.24}]}, "ground_state": {"method": "r²SCAN", "program": "dft", "energy_above_hull_meV_per_atom": 0, "magnetic_order": "ferromagnetic"}, "notes_on_the_results": {"notes": ["Another cut of this face gives 0.9 J/m².", "The remaining notes are on the crystal's structure and ground state.", "DFT often gives a metal weak moments that the real one lacks, so this one's may not be real."]}, "run_times": {"this_property": ["The learned potential PET-OMat, first guess at the structure, which DFT may not use (18 atoms): 10 s on 4 vCPUs (AMD EPYC).", "The learned potential PET-OMat, screening and relaxations of candidate slabs, 3 runs (at most 96 atoms): from 38 s (1 face) to 6.2 min (13 faces) on 16 vCPUs (AMD EPYC), summing to 8.8 min.", "r²SCAN relaxation in a fixed cell, 5 runs (spin-polarised, cell with vacuum): from 2.6 min (36 atoms, 25 k-points, 6 steps) to 13 min (72 atoms, 12 k-points, 6 steps) on 16 vCPUs (AMD EPYC), summing to 31 min.", "r²SCAN single point, 9 runs (spin-polarised): from 2.4 min (36 atoms, 49 k-points, cell with vacuum) to 9.8 min (36 atoms, 42 k-points, cell with vacuum) on 16 vCPUs (AMD EPYC), summing to 46 min.", "Together these used 23 vCPU-hours.", "These runs were for 5 cuts of its faces together."]}}